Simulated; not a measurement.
{"formula": "Mg2InPN4", "space_group": "Pmn2_1", "property": "point defect", "of": {"defect": "Fe on Mg's site"}, "method": {"name": "r²SCAN supercell at one k-point, searched from several starting structures in PBEsol, relaxed in VASP, given its energies by single points in our DFT code, corrected for its size, and set against HSE06's band edges", "program": "VASP 6.6.1 for the supercells' structures, with our DFT code for their energies, our DFT code for the band edges and the permittivity, and pydefect 0.10.1 for the correction", "known_error": "Twenty-nine levels of Ti to Cu, nearly all in tetrahedral semiconductors, were 0.2 eV from measured ones on average, but both in gaps of over 3.5 eV were 0.8 too high; formation energies were 0.5 eV off for Schottky and Frenkel pairs, nearly all in halides, and a like calculation of neutral oxygen vacancies was 0.8 eV off. All those tests but the oxygen vacancies' had VASP's energies for the supercells, and not our DFT code's. The cells weren't relaxed again in our DFT code, which would usually change the energies only slightly. A capture's relaxation and emission peak are more sensitive to that."}, "notes": ["Charges from +4 to −2 were calculated, in a supercell of 64 atoms whose images lie 10.0 Å apart. There, at one mean-value k-point, away from Γ, VASP relaxed 36 defect structures with PBEsol, and then, with r²SCAN, the best at each charge that the defect held. A relaxation stops, often at its first step in the second functional, once it is predicted to gain under 4 meV more in the first or 8 meV in the second, and that gain is counted. One that runs out of steps may have up to 50 meV left. The size correction (after Kumagai and Oba) uses a static permittivity of 7.8 to 9.9 by axis.", "Where Fe has a partly filled d or f shell, its levels are less sure, since r²SCAN misplaces such a shell.", "The remaining notes are on the crystal's structure and ground state.", "The gap in r²SCAN is typically 20 to 30% too narrow, by our tests."], "caution": "Some of these results are doubtful; see the notes after them.", "structure": {"cell": {"a": 6.433, "b": 5.662, "c": 5.23}, "sites": [["Mg", "4b", 0.2472, 0.169, 0], ["In", "2a", 0, 0.3522, 0.4981], ["P", "2a", 0, 0.676, 0.9925], ["N", "2a", 0, 0.3938, 0.0828], ["N", "2a", 0, 0.6898, 0.6775], ["N", "4b", 0.2078, 0.8188, 0.1046]], "relaxed_in": "r²SCAN", "starting_structure": "a calculated one from the Alexandria database"}, "values": {"host_band_gap_eV": 3.22, "stable_charges": [1, 0], "transition_levels": [{"charges": "+1/0", "above_valence_band_eV": 2.11, "below_conduction_band_eV": 1.11}], "formation_energy_with_fermi_level_at_valence_band_top_eV": {"+3": -1.08, "+2": -1.22, "+1": -1.81, "0": 0.3, "-1": 3.89}, "formation_energy_with_fermi_level_in_mid_gap_eV": -0.2, "growth_for_these_energies": {"chemical_potentials_from_elements_at_0_K_eV": {"Fe": -0.1, "Mg": -2.38}, "in_equilibrium_with": ["the phases into which the crystal would decompose, in its place", "elemental In", "solid InN from the Materials Project", "solid Mg₂PN₃ from the Materials Project", "solid FeN from the Materials Project", "solid MgP₂N₄ from our own calculations"]}, "unpaired_electrons": {"+1": 5, "0": 4}, "capture_of_a_carrier": {"charge_before": 0, "captures": "hole", "zero_phonon_line_eV": 2.11, "relaxation_energy_eV": 0.49, "mean_phonon_energy_meV": 79, "huang_rhys_factor": null, "classical_barrier_to_nonradiative_capture_eV": null, "emission_peak_if_radiative_eV": 1.61, "emission_width_at_300_K_eV": 0.49}}, "ground_state": {"method": "r²SCAN", "program": "our DFT code", "energy_above_hull_meV_per_atom": 8, "magnetic_order": "none"}, "notes_on_the_results": {"notes": ["Aligned by the mean electrostatic potential, HSE06's valence-band top lies 0.65 eV below r²SCAN's, and its conduction-band bottom 0.19 eV above r²SCAN's, whose gap is 2.38 eV with the supercell's settings. Unless it is said below, a deep level stays put while those edges move, so its depth changes by that edge's shift.", "The formation energies and levels are from single points in our DFT code with r²SCAN, at the same k-point, on the structures that VASP relaxed: the perfect cell's and the defect's at charges of +4, +3, +2, +1, 0, −1 and −2. The elements' energies are our DFT code's too, as the chemical potentials are. The structures, the spins, the orbitals that decide which states count and the relaxation that follows a capture are VASP's. So are r²SCAN's own gap and band edges above.", "No negative state was found to be stable in the gap (though the crossing (0/−1) lies only 0.38 eV inside the conduction band).", "At a charge of 0, with four unpaired electrons and 92% of the atoms' spin on one Fe, it has 4 N at 2.03 to 2.09 Å, where Mg had 4 N at 2.04 to 2.09 Å. At a charge of +1, with five unpaired electrons and 85% of the atoms' spin on one Fe, it has 4 N at 1.96 to 2.01 Å, where Mg had 4 N at 2.04 to 2.09 Å.", "By these energies the crystal can't form from N₂ at 1000 K and 1 bar (−1.03 eV for N), so, of the growths that its competing phases allow, the one that needs the least of that gas is taken, whether or not it is the best. These energies put the crystal 8 meV per atom above its competing phases of other formulas, which is within the functional's error, so it is taken as level with them, which narrows the chemical potentials' range or fixes them.", "At a charge of 0 the defect can capture a hole from the valence-band top, which frees 2.11 eV. The atoms then move, by 1.0 amu^½ Å in mass-weighted distance, and give 0.49 eV to phonons, so the emission peaks at 1.61 eV. Of that relaxation, 0.22 eV is the correction for the cell's size, mostly for the ions' polarisation beyond it. The motion and its forces are only those within the cell. By the forces that set off that motion, the phonons' mean energy is 79 meV. That makes the band 0.46 eV wide at half its height in the cold, and 0.49 eV at 300 K. The classical barrier to capture and the Huang–Rhys factor are too sensitive to the small forces that were left on the initial structure to be given. Any error in HSE06's gap passes into these energies. Stiff modes rule the phonons' mean energy, so a Huang–Rhys factor made from it would be a lower bound. This isn't the light of a transition within Fe's own d or f shells, which wasn't calculated. In our tests in GaN, this method's emission peaks were 0.15 to 0.9 eV too low.", "With the Fermi level at the valence-band top, the formation energy is −0.18 eV at a charge of +4 and 9.73 eV at −2. By these runs those charges are never stable, and in a larger cell the defect may not keep them.", "With the Fermi level less than 1.81 eV above the valence-band top its energy is below zero, so it would form until it had pushed the Fermi level back.", "The size correction reaches 1.8 eV, so the energy at a charge of +3 is less sure. An electron that might trap itself beside it wasn't sought. Only the nearest neighbours are listed, so longer bonds may be left out. HSE06 often makes so wide a gap too narrow, by a few tenths of an eV or, in the widest, by over 2 eV, so levels may lie further from one edge or both than is given, and one just inside the true gap may be missed. The edges' error also passes into the formation energies of charged states, and of those with a shallow or localised carrier."]}, "run_times": {"this_property": ["Our DFT code, r²SCAN single point, 9 runs: from 7 s (16 atoms, 48 k-points) to 75 s (64 atoms, 1 k-point, spin-polarised, charged cell) on 4 vCPUs (Intel Xeon), summing to 6.4 min.", "Our DFT code, HSE06 single point with band energies (16 atoms, 54 k-points, bands at 2 k-points): 54 s on 16 vCPUs (AMD EPYC).", "Our DFT code, r²SCAN single point with band energies (16 atoms, 108 k-points, bands at 4 k-points): 18 s on 4 vCPUs (AMD EPYC).", "Our DFT code, r²SCAN DFPT Γ-point phonons, permittivity and Born charges with their ground state (16 atoms, 96 k-points, further k-points of its own for the field's response): 52 s on 16 vCPUs (AMD EPYC).", "pydefect, finite-size charge corrections, 43 runs: 2 to 4 s each on 4 vCPUs, summing to 95 s.", "Its runs, timed or not, include those on the perfect crystal, and any on an element, but not those behind its hull of competing phases."]}}